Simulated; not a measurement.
{"material": "a (100) superlattice of anatase TiO₂ and HfO₂, with 3 and 1 planes of cations in turn, stress-free", "wanted": "its permittivity, soft modes and gap, as a capacitor's dielectric", "series": ["a (hkl) superlattice of anatase TiO₂ and HfO₂, with 3 and 1 planes of cations in turn, stress-free: the layers' plane changes", "a (100) superlattice of anatase TiO₂ and HfO₂, stress-free: the number of planes of each changes", "a (100) superlattice of anatase TiO₂ and another oxide, with 3 and 1 planes of cations in turn, stress-free: that oxide changes"], "method": "Plane-wave PAW DFT in VASP 6.6.1 (a patched build, r10), at 0 K and without spin, in a neutral periodic cell, Ti₁₂Hf₄O₃₂. It has a cutoff of 600 eV, mostly the GW potentials, a correction for Pulay stress, and 4 k-points, moved a quarter of a step off Γ. The learned potential PET-MAD searched for distortions from 34 shaken starts, and PBEsol relaxed its lowest minimum. Each functional relaxed the atoms and the lattice itself, and went on downhill wherever a vibration at Γ was unstable, alone or with a strain, whose stiffness was taken from the learned potential. So only distortions with this cell's period were tried. Force constants are by central differences: along all 141 directions in PBEsol, and along the soft and polar ones (24 in r²SCAN+rVV10 and 24 in the LDA) in the others, with PBEsol's between the rest. Optical permittivities and Born charges are by perturbation theory, which VASP doesn't have for meta-GGAs. So each permittivity that is labelled r²SCAN+rVV10 has that functional's structure and forces, but PBEsol's optical part and Born charges on that structure. For fields of 1 MV/cm, the atoms are relaxed at fixed strain under the field's forces on their zero-field Born charges, with the symmetry that the field leaves. Gaps are on a finer mesh through Γ. A hybrid's is for the r²SCAN+rVV10 structure, as PBEsol's gap there plus the hybrid's change from it on a coarse mesh. The dielectric-dependent hybrid is PBE0 with its share of exact exchange set to 1 over PBEsol's mean optical permittivity there.", "definitions": "Permittivities are relative and at fixed strain, for one domain with classical ions at 0 K, and have no part from moving walls, hopping defects or carriers. a, b and c are the conventional axes of the ideal anatase structure, as this cell deforms them. Where it shears them, values along a, b and c are along the three perpendicular directions that lie nearest to them. A mean is a third of the trace. A numerical range is for every force constant being 0.1 eV/Å² stiffer or softer, and a permittivity is given as over a value where a direction that carries a dipole is too flat to resolve. The permittivity between two fields is the change in electric displacement over the change in field, each applied to the relaxed cell. An axis's soft mode is the lowest transverse vibration that gives at least a tenth of the ions' permittivity along it, or else the one that gives most. Where several give about a tenth, a slight change in the forces can change which that is. A negative frequency is an imaginary one. A polar distortion is one that allows a polarisation which the ions on their ideal sites wouldn't, and may be only a dopant's off-centring. Shifts are from the nearest ideal sites, less the anions' mean shift. Their polarisation has no part from the electrons, and includes that of the atoms that move around a dopant or vacancy, which isn't ferroelectricity. Space groups hold within 0.012 Å, and coordinations are Hoppe's effective ones. A cell's framework is the bonds of the cations on Ti's sites, up to 1.3 times each one's mean length. The cell counts as its phase while it keeps most of the ideal framework's bonds, gains few others, and keeps roughly its shape, so it may be tilted, distorted, or rebuilt around a dopant.", "known_errors": ["Against measurements, where the first method is judged by marks that were set beforehand. In these checks alone, a cell with any polar distortion counts as having a 1/ε of 0, since none of the measured crystals is ferroelectric.", "1/ε of rutile, anatase, SnO₂ and GeO₂ at room temperature, in r²SCAN+rVV10, PBEsol and the LDA: 7 values are off by a mean 27%, 31% and 21%, or with signs −23%, −31% and −19% (mark 20%). That misses.", "1/ε of rutile, titanates and BaZrO₃ under 50 K, in r²SCAN+rVV10, PBEsol and the LDA: 6 values are off by a mean 32%, 49% and 31%, or with signs −27%, −49% and −2.7% (mark 20%). That misses.", "1/ε between undoped oxides or their axes, in r²SCAN+rVV10, PBEsol and the LDA: 20 changes are off by 23%, 24% and 26% of their mean size (mark 50%); the sign is right in 20, 20 and 20 of 20 (mark 80%). That passes. Scored again afterwards, with each polar cell's own permittivity: 20 changes are off by 24%, 26% and 26% of their mean size; the sign is right in 20, 19 and 20 of 20.", "SrTiO₃'s permittivity between ±1 MV/cm at room temperature, from a fit that is probably extrapolated, and which of two directions in rutile a field lowers more, in r²SCAN+rVV10, PBEsol and the LDA: 1 value is off by 39%, 54% and 17%, or with signs 39%, 54% and 17% (mark 30%); the sign is right in 1, 1 and 1 of 1 (mark 100%). That misses.", "Undoped oxides' soft modes at room temperature, in r²SCAN+rVV10, PBEsol and the LDA: 11 values are off by a mean 17%, 27% and 15%, or with signs −14%, −27% and −9% (mark 15%). That misses.", "Undoped oxides' lattice constants at room temperature, in r²SCAN+rVV10, PBEsol and the LDA: 12 values are off by a mean 0.2%, 0.3% and 1.2%, or with signs −0.2%, −0.3% and −1.2% (mark 0.5%). That passes.", "Undoped oxides' optical permittivity, which for the first method is PBEsol's on its structure, in r²SCAN+rVV10, PBEsol and the LDA: 7 values are off by a mean 15%, 16% and 15%, or with signs 15%, 16% and 15% (mark 10%). That misses.", "Undoped oxides' gaps, mostly optical ones, in HSE06, the dielectric-dependent hybrid, r²SCAN+rVV10, PBEsol and the LDA: 18 values are off by a mean 8%, 6%, 29%, 42% and 40%, or with signs −2.6%, 3.0%, −29%, −42% and −40% (mark 10%); 11 changes are off by 38%, 20%, 38%, 48% and 43% of their mean size (mark 50%); the sign is right in 10, 11, 10, 9 and 10 of 11 (mark 80%). That passes.", "No superlattice has a check against measurements.", "A ferroelectric cell's permittivity is that of one frozen domain. So a dopant or strain that makes it more polar can lower it here, and yet raise it at room temperature, by bringing the Curie point nearer. No such permittivity has a check against measurements.", "A finer k-mesh moved a soft mode's force constant by up to 0.1 eV/Å² in rutile, anatase and SrTiO₃, which is about 3% of a permittivity of 100, and 30% of one of 1,000. Equivalent axes can differ by as much. Four cases were repeated whole on finer meshes, which moved their gaps by under 1%.", "In the first 63 repeats in Quantum ESPRESSO, with other potentials, PBEsol's 1/ε differed by a median 3%. Soft crystals differed more: KTaO₃'s permittivity was about 330 here and 2,500 there, and BaO's 109 and 75.", "The learned potential slightly favours polar forms. Of the first 135 cells that were searched again from another seed, two ended lower, by 1 and 4 meV per formula unit. "], "static_permittivity_normal_to_the_layers": {"r²SCAN+rVV10": 84.9, "PBEsol": 93.2, "LDA": 70.9}, "static_permittivity_along_a_b_c": {"r²SCAN+rVV10": [84.8, 67.8, 24.2], "PBEsol": [93.1, 73.7, 26.5], "LDA": [71.0, 55.3, 23.6]}, "mean_static_permittivity": {"r²SCAN+rVV10": 58.9, "PBEsol": 64.4, "LDA": 50.0}, "principal_static_permittivities": {"r²SCAN+rVV10": [23.9, 67.8, 85.1], "PBEsol": [25.4, 73.7, 94.2], "LDA": [23.6, 55.3, 71.0]}, "optical_permittivity_along_a_b_c": {"PBEsol on the r²SCAN+rVV10 structure": [6.21, 6.0, 5.62], "PBEsol": [6.18, 5.99, 5.61], "LDA": [6.22, 6.06, 5.64]}, "normal to the layers": {"static_permittivity's_numerical_range": {"r²SCAN+rVV10": [81.8, 88.2], "PBEsol": [89.2, 97.7], "LDA": [68.9, 73.2]}, "permittivity_between_fields_of_±1_MV_per_cm": {"r²SCAN+rVV10": 80.3, "PBEsol": 94.0, "LDA": 66.5}, "polarisation_gained_in_each_field_uC_per_cm2": {"r²SCAN+rVV10": [7.02, 7.02], "PBEsol": [8.23, 8.23], "LDA": [5.8, 5.8]}, "energy_stored_in_each_field_J_per_cm3": {"r²SCAN+rVV10": [3.33, 3.33], "PBEsol": [3.74, 3.74], "LDA": [2.79, 2.79]}}, "soft_mode_along_a_b_c_per_cm": {"r²SCAN+rVV10": [108, 42, 298], "PBEsol": [99, 40, 285], "LDA": [116, 38, 300]}, "its_share_of_the_ions'_permittivity": {"r²SCAN+rVV10": [0.59, 0.17, 0.53], "PBEsol": [0.63, 0.18, 0.5], "LDA": [0.54, 0.15, 0.54]}, "the_cell's_lowest_and_highest_optical_vibration_per_cm": {"PBEsol": [40, 861]}, "gap_eV": {"r²SCAN+rVV10": 2.55, "PBEsol": 2.17, "LDA": 2.16, "HSE06": 3.7, "dielectric-dependent hybrid": 3.67}, "dielectric-dependent_hybrid's_share_of_exact_exchange": 0.168, "space_group": {"r²SCAN+rVV10": "P2_1/m", "PBEsol": "P2_1/m", "LDA": "P2_1/m"}, "a_b_c_A": {"r²SCAN+rVV10": [3.81, 3.842, 9.827], "PBEsol": [3.807, 3.834, 9.857], "LDA": [3.78, 3.794, 9.788]}, "angles_deg": {"r²SCAN+rVV10": [90.0, 89.5, 90.0], "PBEsol": [90.0, 89.4, 90.0], "LDA": [90.0, 89.1, 90.0]}, "volume_per_formula_unit_A3": {"r²SCAN+rVV10": 35.96, "PBEsol": 35.96, "LDA": 35.09}, "mean_polar_shift_of_Ti_along_a_b_c_A": {"r²SCAN+rVV10": [0.0, 0.0, 0.0], "PBEsol": [0.0, 0.0, 0.0], "LDA": [0.0, 0.0, 0.0]}, "what_explains_them_in_r²SCAN+rVV10": {"by_element": {"Ti": {"mean_bond_A": 1.956, "shortest_bond_A": 1.886, "coordination": 5.9, "largest_shift_A": 0.1, "mean_PBEsol_born_charge_along_a_b_c_e": [6.35, 6.28, 5.49]}, "Hf": {"mean_bond_A": 2.04, "shortest_bond_A": 1.998, "coordination": 5.9, "largest_shift_A": 0.1, "mean_PBEsol_born_charge_along_a_b_c_e": [5.99, 5.35, 5.37]}, "O": {"largest_shift_A": 0.18, "mean_PBEsol_born_charge_along_a_b_c_e": [-3.13, -3.02, -2.73]}}, "framework's_bonds": {"ideal": 96, "lost": 0, "new": 0}, "valence_edge": {"over_the_mean_potential_at_the_oxygen_cores_eV": 122.27, "elements'_shares": {"O": 0.97}}, "conduction_edge": {"over_the_mean_potential_at_the_oxygen_cores_eV": 124.82, "elements'_shares": {"Ti": 0.97}}}, "changes": {"from": "anatase TiO₂, stress-free", "1000 over the mean static permittivity": {"r²SCAN+rVV10": -4.0, "PBEsol": -3.8, "LDA": -2.4, "methods_agree_on_the_sign": "yes"}, "the gap, in eV": {"r²SCAN+rVV10": 0.0, "PBEsol": 0.03, "LDA": 0.05, "HSE06": 0.01, "dielectric-dependent hybrid": 0.17, "methods_agree_on_the_sign": "too close to tell"}}, "r²SCAN+rVV10_structure": {"cell_A": [[7.62, 0.0, 0.036], [0.0, 7.684, 0.0], [0.044, 0.0, 9.826]], "fractional_positions": {"Ti": "0.0096 0.0000 0.0074; 0.2460 0.2500 0.5003; 0.0015 0.2500 0.2422; 0.2540 0.0000 0.7497; 0.0096 0.5000 0.0074; 0.2460 0.7500 0.5003; 0.0015 0.7500 0.2422; 0.2540 0.5000 0.7497; 0.4985 0.0000 0.0078; 0.4904 0.2500 0.2426; 0.4985 0.5000 0.0078; 0.4904 0.7500 0.2426", "Hf": "0.7452 0.2500 0.4906; 0.7548 0.0000 0.7594; 0.7452 0.7500 0.4906; 0.7548 0.5000 0.7594", "O": "0.0029 0.0000 0.2061; 0.2556 0.2500 0.7027; 0.0066 0.2500 0.4467; 0.2529 0.0000 0.9653; 0.2444 0.0000 0.5473; 0.0051 0.2500 0.0439; 0.2471 0.2500 0.2847; 0.0161 0.0000 0.8047; 0.0029 0.5000 0.2061; 0.2556 0.7500 0.7027; 0.0066 0.7500 0.4467; 0.2529 0.5000 0.9653; 0.2444 0.5000 0.5473; 0.0051 0.7500 0.0439; 0.2471 0.7500 0.2847; 0.0161 0.5000 0.8047; 0.4949 0.0000 0.2061; 0.7736 0.2500 0.7053; 0.4839 0.2500 0.4453; 0.7516 0.0000 0.9705; 0.7264 0.0000 0.5447; 0.4971 0.2500 0.0439; 0.7484 0.2500 0.2795; 0.4934 0.0000 0.8033; 0.4949 0.5000 0.2061; 0.7736 0.7500 0.7053; 0.4839 0.7500 0.4453; 0.7516 0.5000 0.9705; 0.7264 0.5000 0.5447; 0.4971 0.7500 0.0439; 0.7484 0.7500 0.2795; 0.4934 0.5000 0.8033"}}, "run_times": ["a search with the learned potential PET-MAD (48 atoms): 193 s on 16 vCPUs (Intel Xeon).", "PBEsol relaxation in VASP, 3 runs (48 atoms): 610 to 1,270 s each on 32 vCPUs (AMD EPYC, Intel Xeon).", "PBEsol forces on displaced atoms in VASP, 3 runs (48 atoms): 1,375 to 1,908 s each on 32 vCPUs (AMD EPYC, Intel Xeon).", "r²SCAN+rVV10 relaxation in VASP (48 atoms): 1,127 s on 32 vCPUs (AMD EPYC).", "PBEsol permittivity and Born charges by perturbation theory in VASP, 2 runs (48 atoms): 1,371 to 1,574 s each on 32 vCPUs (AMD EPYC, Intel Xeon).", "r²SCAN+rVV10 forces on displaced atoms in VASP, 2 runs (48 atoms): 1,256 to 1,698 s each on 32 vCPUs (AMD EPYC).", "r²SCAN+rVV10 relaxation under constant forces in VASP, 2 runs (48 atoms): 1,265 to 1,908 s each on 32 vCPUs (AMD EPYC).", "r²SCAN+rVV10 levels on a fine mesh in VASP (48 atoms): 1,761 s on 32 vCPUs (AMD EPYC).", "PBEsol relaxation under constant forces in VASP (48 atoms): 621 s on 32 vCPUs (AMD EPYC).", "PBEsol levels on a fine mesh in VASP, 2 runs (48 atoms): 687 to 1,101 s each on 32 vCPUs (AMD EPYC, Intel Xeon).", "LDA relaxation in VASP (48 atoms): 621 s on 32 vCPUs (Intel Xeon).", "LDA forces on displaced atoms in VASP (48 atoms): 1,120 s on 32 vCPUs (AMD EPYC).", "LDA permittivity and Born charges by perturbation theory in VASP (48 atoms): 1,136 s on 32 vCPUs (AMD EPYC).", "LDA relaxation under constant forces in VASP (48 atoms): 234 s on 32 vCPUs (Intel Xeon).", "LDA levels on a fine mesh in VASP (48 atoms): 815 s on 32 vCPUs (AMD EPYC).", "HSE06 single point in VASP (48 atoms): 2,926 s on 32 vCPUs (AMD EPYC).", "dielectric-dependent hybrid single point in VASP (48 atoms): 2,012 s on 32 vCPUs (AMD EPYC)."]}